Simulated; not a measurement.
{"formula": "LiAgCuCl4", "space_group": "Imma", "property": "relaxed structure and formation energy", "method": {"name": "r²SCAN+U (U = 3 eV on Cu)", "program": "dft", "known_error": "On oxides, oxysalts and halides of mono- and divalent Cu in our tests, each left out of the fit of its elements' energies, it missed measured formation enthalpies by 0.02 eV per atom on average. Its competing phases and elements may have used any of our builds. Put on one zero, their energies agreed within 0.13 meV per atom in nine of ten, but about one magnetic run in fifty ended in another state."}, "notes": ["A learned potential took the relaxation's first steps, and DFT finished it. No distortion of lower symmetry was looked for, except any that an order of spins or orbitals brings, so the crystal may be unstable against one.", "The hull is built from a list of measured and predicted phases of these elements, in the same method. Most of those were relaxed by a learned potential and then loosely by DFT, which in a few left the potential's cell as it was.", "The energies of the metals with a U, and of O₂, F₂ and Cl₂, each have a shift that is fitted to measured formation enthalpies.", "A label such as Cl1 counts that element's sites, in the structure's order.", "The formation energy is relative to bcc Li, fcc Ag, Cu's fitted energy and Cl₂'s fitted energy.", "Our list of phases has no other structure of this formula, so none was compared.", "Its gap is called direct or indirect in the zone of the magnetic cell, which is twice as large as the crystal's primitive cell and folds its bands.", "In our tests on five chlorides and bromides, the gap in r²SCAN with a U was up to 1.5 eV too narrow.", "r²SCAN+U can choose the wrong magnetic order, or give one to a crystal that really has none.", "Where Cu is beyond divalent, the gap and the moments can be false: r²SCAN with a U gave both to LaCuO₃, whose films are paramagnetic metals (Wang et al., arXiv:2504.07369, 2025)."], "caution": "Some of these results are doubtful; see the notes after them.", "values": {"formation_energy_eV_per_atom": -1.055, "energy_above_hull_meV_per_atom": 35, "band_gap_eV": 0.65, "gap_is_direct": true, "least_direct_gap_eV": 0.65, "density_g_per_cm3": 3.59, "volume_Å3_per_atom": 21.16, "magnetic_order": "antiferromagnetic", "kind_of_order_is_decided_in_this_method": true, "net_moment_μB_per_formula_unit": 0.0, "dimensions_of_bonding": 3, "is_polar": false, "nearest_neighbours_Å": {"Cu–Cl": 2.27, "Li–Cl": 2.52, "Ag–Cl": 2.54}, "neighbours": {"Li": "6 Cl (2 at 2.52 and 4 at 2.59 Å) [LiCl₆ octahedron, angles 81 to 99°]", "Ag": "4 Cl at 2.54 Å [AgCl₄ tetrahedron, angles 106 to 117°]", "Cu": "6 Cl (2 at 2.27 and 4 at 2.58 Å, the nearest two 180° apart) [CuCl₆ octahedron, uneven bonds, angles 82 to 98°]", "Cl1": "1 Cu at 2.27 Å, 1 Ag at 2.54 Å and 2 Li at 2.59 Å", "Cl2": "1 Li at 2.52 Å, 1 Ag at 2.54 Å and 2 Cu at 2.58 Å"}, "shortest_distances_of_other_pairs_Å": {"Li–Cu": 3.69, "Li–Li": 3.85, "Cu–Cu": 3.88}, "lowest_mixture_of_other_formulas": [{"formula": "CuCl2", "space_group": "C2/m", "share_of_atoms": 0.429, "formation_energy_eV_per_atom": -0.75, "structure_is_from": "the Materials Project"}, {"formula": "AgCl", "space_group": "Fm-3m", "share_of_atoms": 0.286, "formation_energy_eV_per_atom": -0.63, "structure_is_from": "the Materials Project"}, {"formula": "LiCl", "space_group": "Fm-3m", "share_of_atoms": 0.286, "formation_energy_eV_per_atom": -2.059, "structure_is_from": "the Materials Project"}], "energy_above_that_mixture_meV_per_atom": 35}, "structure": {"cell": {"a": 7.693, "b": 7.761, "c": 9.922}, "sites": [["Li", "4c", 0.25, 0.25, 0.25], ["Ag", "4e", 0, 0.25, 0.639], ["Cu", "4a", 0, 0, 0], ["Cl", "8h", 0, 0.029, 0.2275], ["Cl", "8i", 0.2207, 0.25, -0.0025]], "relaxed_in": "r²SCAN+U (U = 3 eV on Cu)", "before_relaxation": {"source": "a calculated one from the Alexandria database", "space_group": "Imma", "cell": {"a": 7.72, "b": 7.778, "c": 10.157}, "sites": [["Li", "4c", 0.25, 0.25, 0.25], ["Ag", "4e", 0, 0.25, 0.6357], ["Cu", "4a", 0, 0, 0], ["Cl", "8h", 0, 0.0266, 0.2256], ["Cl", "8i", 0.2218, 0.25, 0.0002]]}}, "notes_on_the_results": {"notes": ["Through its 6 Cl, Li shares edges with 2 Li and 4 Cu, and corners with 6 Ag. Through its 4 Cl, Ag shares corners with 6 Li and 6 Cu. Through its 6 Cl, Cu shares edges with 4 Li and 2 Cu, and corners with 6 Ag.", "Occupations of the d shells' natural orbitals, out of 1 for each spin, with U = 3 eV on Cu: Cu, majority 1.00 × 4, 0.99 and minority 1.00 × 4, 0.46.", "The electrons with a U may settle in several states, and this is the lowest that a search found in this cell."]}, "run_times": {"relaxation_and_ground_state": ["The learned potential PET-MAD, first guess at the structure, which DFT may not use (14 atoms): 12 s on 4 vCPUs (Intel Xeon).", "r²SCAN+U single point, 9 runs: from 13 s (14 atoms, 48 k-points, light settings) to 29 s (14 atoms, 4×4×4 k-mesh, spin-polarised, light settings) on 4 vCPUs (Intel Xeon), summing to 3.2 min.", "r²SCAN+U single point, 9 runs (spin-polarised): from 10 s (14 atoms, 5×5×5 k-mesh) to 33 s (56 atoms, 12 k-points, light settings) on 16 vCPUs (Intel Xeon), summing to 2.7 min.", "r²SCAN+U search for the lowest filling of the orbitals, 2 runs (spin-polarised, light settings): 18 s (14 atoms, 2×2×2 k-mesh) and 26 s (28 atoms, 4 k-points) on 4 vCPUs (Intel Xeon).", "r²SCAN+U relaxation (14 atoms, 4×4×4 k-mesh, spin-polarised, 7 steps): 29 s on 16 vCPUs (Intel Xeon).", "r²SCAN+U single point with band energies, 3 runs (28 atoms, 64 k-points, spin-polarised): from 26 s (bands at 7 k-points) to 58 s (bands at 72 k-points) on 16 vCPUs (Intel Xeon), summing to 2.1 min.", "Together these used 1.7 vCPU-hours."]}}